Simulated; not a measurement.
{"formula": "PtCu3", "space_group": "Pm-3m", "property": "shifts of the vibrations at Γ with pressure", "method": {"name": "harmonic modes at Γ, from force constants by perturbation theory in r²SCAN, in cells with 2% less and more volume, with the shape and atoms relaxed", "program": "The DFT code, with our own scripts for the modes and their slopes", "known_error": "In our only test on a metal, Sb, the slope was nearly twice the measured one, while in 14 insulators without moments, half of 62 measured slopes, all under 10 cm⁻¹ per GPa, were met within 0.4."}, "notes": ["A Grüneisen parameter is −d ln ν/d ln V, and a slope is that times the frequency over the bulk modulus, both at zero pressure and 0 K.", "In our tests, two codes' Grüneisen parameters differed by up to 0.15 for lines above 170 cm⁻¹, and mostly by up to 0.4 for those from 90 to 150, and none under 90 was compared. For a line near 90 cm⁻¹ that pressure softens fast, they were −5.9 and −4.4.", "The k-points can move a metal's low modes far: in our tests a denser mesh raised one by half in one metal, and made a large imaginary one real in another.", "The values leave out spin–orbit coupling."], "caution": "Some of these results are doubtful; see the notes after them.", "values": {"highest_mode_slope_cm-1_per_GPa": 3.1, "highest_mode_gruneisen_parameter": 2.5, "least_gruneisen_parameter_of_modes_from_50_cm-1": 1.9, "modes": [{"frequency_cm-1": 138, "symmetry": "T1u", "allowed_in": "infrared", "gruneisen_parameter": 1.9, "slope_cm-1_per_GPa": 1.4, "kinetic_energy_and_motion": "Cu 70%, Pt 30%"}, {"frequency_cm-1": 181, "symmetry": "T2u", "allowed_in": "neither Raman nor infrared", "gruneisen_parameter": 2.41, "slope_cm-1_per_GPa": 2.3, "kinetic_energy_and_motion": "Cu 100%"}, {"frequency_cm-1": 233, "symmetry": "T1u", "allowed_in": "infrared", "gruneisen_parameter": 2.5, "slope_cm-1_per_GPa": 3.1, "kinetic_energy_and_motion": "Cu 81%, Pt 19%"}], "bulk_modulus_GPa": 190}, "structure": {"cell": {"a": 3.684}, "sites": [["Pt", "1a", 0, 0, 0], ["Cu", "3c", 0, 0.5, 0.5]], "relaxed_in": "r²SCAN", "starting_structure": "a calculated one from the Materials Project"}, "ground_state": {"method": "r²SCAN", "program": "dft", "energy_above_hull_meV_per_atom": 0, "magnetic_order": "none"}, "notes_on_the_results": {"notes": ["If it's really a metal, free electrons largely hide the infrared lines.", "A separate calculation of its harmonic spectrum, by frozen waves, found no imaginary mode at its own wavevectors."]}, "run_times": {"this_property": ["r²SCAN relaxation in a fixed cell, 3 runs (4 atoms, 4,394 k-points, 1 step): 24 to 25 s each on 4 vCPUs (Intel Xeon), summing to 74 s.", "r²SCAN DFPT Γ-point phonons with their ground state, 3 runs (4 atoms, 4,394 k-points): 3.5 to 6.1 min each on 16 vCPUs, summing to 14 min.", "Together these used 3.8 vCPU-hours."]}}